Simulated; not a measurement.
{"reaction": "[CeO(H₂O)₆]²⁺ + e⁻ ⇌ [Ce(OH)₂(H₂O)₅]⁺", "what": "Reduction of Ce(IV) with only water's ligands, at a net charge of +2, to Ce(III), with no proton", "about": "An equilibrium in water at 25 °C and infinite dilution, of the sort that decides what wet etches, cleans and polishes dissolve and keep in solution. A complex here has one central atom, and is given in its lowest form found, with whatever number of bound waters that has. Ions and ligands are crossed to fill series, so many of these species would really precipitate, polymerise or react further, or form too slowly to be seen, and none of that is considered.", "series": ["Reduction of M(IV) with only water's ligands, at a net charge of +2, to M(III), with no proton", "Reduction of Ce(IV) with only water's ligands, at a net charge of q, to Ce(III), with no proton"], "method": {"solvent": "There are two models of the water, both inside a continuum. The fuller one gives each solute 12 explicit outer waters, beyond any that are bound to its centre. The other has no outer waters. The continuum has no hydrogen bonds, and hydrates small or highly charged ions too weakly, so without outer waters a reaction that neutralises charge is often too favourable by many powers of ten.", "structures": "The learned potential OrbMol-v2, with a cheap continuum and corrections from DFT, searched the number of bound waters, the donors, the protons' places, the shape and the conformation. The lowest forms were then relaxed in B3LYP-D4 by PySCF, in C-PCM water with SMD's radii, with def2-SVP on H to F, def2-TZVP on heavier atoms (less the main groups' f functions), and diffuse functions on N, chalcogens and halogens. They were ranked by their free energy in ωB97M-V, the main method, less 8 kJ/mol for each bound water, which is our estimate of its gain from outer waters. The lowest was given outer waters, as were any close second and any likely form with one or two more bound waters, which may last only among outer ones. The lowest of those was then taken, by that method and the potential's vibrations, or by DFT's own where those were in doubt. It's used in every method. The model with no outer waters uses the form from which that cluster was begun, which needn't be its own lowest. Except under its clusters, a species is described below as it is with no outer waters.", "outer_waters": "The learned potential searched about 250 arrangements of the outer waters on that form, and B3LYP-D4 relaxed the whole of the likeliest cluster in which the solute keeps its protons and ligands. Its vibrations are from one-sided differences of DFT's forces, less the potential's estimate of their anharmonic error. A solute X has the chemical potential of X(H₂O)₁₂, less that of (H₂O)₁₂ at a twelfth of the liquid's concentration. One minimum so stands for the liquid's many arrangements. Bound waters may come off as it relaxes, which leaves more than 12 outer ones, and those further ones are subtracted at water's own chemical potential. The solute's conformation isn't searched again among the waters, so it may keep an inner hydrogen bond that they would really open. A free ligand, or an ion with only water's ligands, usually has the mean of two or three independent searches. Any CCSD(T) value with outer waters is ωB97M-V's, plus what CCSD(T) changes in the reaction without them, in which each proton is for this counted as H₃O⁺ less H₂O. There is none if a species has another form among the waters.", "free_energies": "All methods share the terms for nuclear motion: a rigid rotor with B3LYP-D4's unscaled harmonic vibrations, from differences of its forces, with Grimme's free-rotor entropy for modes under about 100 cm⁻¹. Small imaginary wavenumbers, which waters' nearly free turns often give, count as real. The terms include the spin's multiplicity and the symmetry number, which for a complex and its clusters is that of its donors on the nearest ideal polyhedron, halved if it's chiral and its ligand isn't. A linear complex has the whole molecule's, if that is larger. Other forms, conformers and orbital degeneracy aren't counted. Solutes are at 1 mol/L, and water is the pure liquid.", "stand_ins": "So it searched again, with a closed-shell element standing in for the centre, for the outer waters of [CeO(H₂O)₆]²⁺, and for the forms and outer waters of [Ce(OH)₂(H₂O)₅]⁺. DFT relaxed both results with the real element, and the second was taken if it was clearly lower or a new form.", "energies": "Final energies are single points by PySCF, in the def2-TZVPD basis with density fitting, in SMD's continuum of water at 25 °C, with SMD18's radii for Br and I and at least 2 Å for each metal. Elements past Kr have def2's scalar-relativistic core potentials, and there is no other relativity, no spin–orbit coupling and no counterpoise correction. The second continuum is C-PCM, with 1.2 times the van der Waals radii (1.32 Å for H, and at least 2.4 Å for metals) and no surface tensions. The values in a vacuum are on the same structures. There most ions with two or more negative charges don't bind their last electrons, which only the basis holds in. Ce has def2-TZVP, with no diffuse functions. Open shells are unrestricted. Several fillings of the centre's open shell were tried where its levels lie close. ", "water": "With outer waters, a water molecule's chemical potential is the step from (H₂O)₁₂ to (H₂O)₁₃, by the means of about 16 searches of each. Without them, it's that of one molecule in the continuum, at 55.34 mol/L.", "protons": "With outer waters, the proton's chemical potential is calculated, as the step from (H₂O)₁₂ to H⁺(H₂O)₁₂. Without them it isn't calculated: its hydration free energy is −1112.5 kJ/mol, which Tissandier and colleagues derived from measurements (as given by Kelly, Cramer and Truhlar, J. Phys. Chem. B 111, 408).", "electrons": "The electron is at the standard hydrogen electrode, with H₂ gas at 1 bar calculated in the same method.", "properties": "Charges, spins and Wiberg's bond orders are of ωB97M-V's orbitals in SMD, in intrinsic atomic orbitals that are built on the free atoms' Hartree–Fock orbitals. The frontier levels are that calculation's too, where the lowest empty one is often a diffuse state, and the dipole is about the centre of mass.", "tests": "Of 464 species that were searched again with twice the starts, 13 came out over 14 kJ/mol lower with outer waters, which is 2.5 powers of ten in a constant, and 13 as much higher. The largest fall was 25 kJ/mol. Of 925 searches of outer waters on ions that had several, 1 ended over 25 kJ/mol above their middle one, or the lower of two. Such a stray is left out, but wouldn't be noticed in a complex with a ligand, which nearly always has only one. In 189 reactions with no outer waters, ωB97M-V/def2-QZVPPD was 2.9 kJ/mol from the main method on average (4.2% of their free energies' mean size). In 189 reactions with no outer waters, ωB97M-V by Psi4 was 0.9 kJ/mol from the main method on average (1.3% of their free energies' mean size).", "runs": "The runs below include those on rival forms, whose warnings needn't apply to the forms that are used."}, "results": [{"model": "with 12 outer waters", "equation": "[CeO(H₂O)₆]²⁺ + e⁻ ⇌ [Ce(OH)₂(H₂O)₅]⁺", "known_error": "Against 76 potentials that were measured, or follow from measured constants, ωB97M-V's values with 12 outer waters were 0.20 V off on average (34% of their mean size), with a mean error of +0.12. The other methods' average misses were: PBE0-D3(BJ) 0.19, r²SCAN-D4 0.31, CCSD(T) 0.08 (on 12). Between like-charged cases that differ only in the ion or the ligand, the 104 changes were off by 35% of their measured mean size, and 96% of the 83 of 0.2 V or more had the right sign. Within one oxidation state, the 46 changes were off by 14% of their measured mean size, and 100% of the 35 of 0.2 V or more had the right sign. The check of ωB97M-V, whose marks were 0.3 V, 50% and 85%, was passed. For the 13 with this case's charges, the mean error was +0.08, with a standard deviation of 0.17. For the 3 with this ion, the mean error was +0.38. For the 47 with only water's ligands, the mean error was +0.14, with a standard deviation of 0.27.", "scatter": "Independent searches of one solute's outer waters scatter by about 6 kJ/mol, which here is a standard deviation of about 0.06 in the value.", "standard potential against the hydrogen electrode, in V": {"ωB97M-V": 1.08, "PBE0-D3(BJ)": 1.2, "r²SCAN-D4": 0.5}, "agreement": "The 3 methods agree in sign, and span 0.70, or 65% of ωB97M-V's value. They share the structures and the model of the water, whose errors aren't in that spread."}, {"model": "with no outer waters", "equation": "[CeO(H₂O)₆]²⁺ + e⁻ ⇌ [Ce(OH)₂(H₂O)₅]⁺", "known_error": "Against 76 potentials that were measured, or follow from measured constants, ωB97M-V's values with no outer waters were 0.47 V off on average (83% of their mean size), with a mean error of +0.43. The other methods' average misses were: PBE0-D3(BJ) 0.36, r²SCAN-D4 0.27, LC-ωPBE-D3(BJ) 0.44, CCSD(T) 0.29 (on 12). Between like-charged cases that differ only in the ion or the ligand, the 104 changes were off by 29% of their measured mean size, and 99% of the 83 of 0.2 V or more had the right sign. Within one oxidation state, the 46 changes were off by 18% of their measured mean size, and 100% of the 35 of 0.2 V or more had the right sign. The check of ωB97M-V, whose marks were 0.3 V, 50% and 85%, was missed. For the 13 with this case's charges, the mean error was +0.54, with a standard deviation of 0.17. For the 3 with this ion, the mean error was +0.79. For the 47 with only water's ligands, the mean error was +0.43, with a standard deviation of 0.37.", "standard potential against the hydrogen electrode, in V": {"ωB97M-V": 0.91, "PBE0-D3(BJ)": 0.78, "r²SCAN-D4": 0.12, "LC-ωPBE-D3(BJ)": 0.92}, "agreement": "The 4 methods agree in sign, and span 0.80, or 88% of ωB97M-V's value. They share the structures and the model of the water, whose errors aren't in that spread.", "in_another_continuum": {"ωB97M-V in C-PCM": 1.09}}], "free_energy's_parts_kJ_per_mol, with H₂ as the reductant": {"ωB97M-V energy in a vacuum": 558.4, "ωB97M-V SMD solvation": 504.9, "the protons' cited hydration": -1112.5, "B3LYP-D4 nuclear motion, with spin and symmetry": -38.9, "total with no outer waters": -88.1, "ωB97M-V change to the model with outer waters": -15.8, "total with 12 outer waters": -103.9}, "species": [{"species": "[CeO(H₂O)₆]²⁺", "spin": "singlet", "coordination_number": 7, "shape": "pentagonal bipyramidal", "opposite_each_other": ["H₂O and O"], "bonds_to_the_centre": [{"donor": "O", "B3LYP-D4_lengths_Å": [1.826], "ωB97M-V_bond_orders": [2.3]}, {"donor": "H₂O", "B3LYP-D4_lengths_Å": [2.548, 2.55, 2.553, 2.555, 2.556, 2.571], "ωB97M-V_bond_orders": [0.32, 0.32, 0.32, 0.31, 0.32, 0.32]}], "ωB97M-V_charges_e": {"Ce": 1.36, "H₂O, on average": 0.18, "O": -0.45}, "most_positive_proton": {"on": "O", "ωB97M-V_charge_e": 0.434, "B3LYP-D4_bond_length_Å": 0.971}, "ωB97M-V_levels_eV": {"highest filled": -11.05, "lowest empty": -0.333}, "ωB97M-V_dipole_D": 16.04, "ωB97M-V_SMD_solvation_energy_kJ_per_mol": -1016.9, "B3LYP-D4_zero_point_energy_kJ_per_mol": 374.8, "symmetry_number": 5, "searched": {"relaxations by the learned potential": 264, "constitutions ranked by DFT": 18, "forms that DFT began to relax": 11}, "other_forms": [{"form": "[CeO(H₂O)₇]²⁺", "spin": "singlet", "shape": "dodecahedral", "donors": {"H₂O": 7, "O": 1}, "free_energy_above_it_with_no_outer_waters_kJ_per_mol": {"ωB97M-V": 1.4, "PBE0-D3(BJ)": 5.3, "r²SCAN-D4": -2.7, "LC-ωPBE-D3(BJ)": 7.8}}, {"form": "[CeO(H₂O)₅]²⁺", "spin": "singlet", "shape": "octahedral", "donors": {"O": 1, "H₂O": 5}, "free_energy_above_it_with_no_outer_waters_kJ_per_mol": {"ωB97M-V": 8.7, "PBE0-D3(BJ)": 5.0, "r²SCAN-D4": 11.4, "LC-ωPBE-D3(BJ)": 2.1}}], "B3LYP-D4_harmonic_wavenumbers_cm⁻¹": "39i 22i 24 44 48 61 65 69 83 92 97 101 115 122 126 129 140 208 215 221 239 249 256 272 283 290 298 318 320 408 413 417 420 424 433 741 1560 1561 1561 1567 1568 1569 3738 3749 3751 3752 3753 3754 3820 3827 3830 3831 3834 3834", "B3LYP-D4_atoms_Å": "Ce 0.000 0.000 0.000; O 0.746 -0.945 2.272; O -2.204 -1.100 0.668; O 1.525 1.875 0.828; O -1.420 1.773 1.159; O -0.494 0.619 -1.645; O 2.387 -0.460 -0.763; O -0.063 -2.397 -0.885; H 0.557 -1.886 2.420; H 1.691 -0.835 2.471; H -2.230 -2.069 0.608; H -2.565 -0.881 1.542; H 1.278 2.328 1.650; H 2.471 1.673 0.913; H -2.334 1.860 0.842; H -1.487 1.706 2.125; H 2.461 -0.929 -1.610; H 2.927 -0.973 -0.139; H 0.453 -3.045 -0.379; H 0.223 -2.504 -1.807", "forms_compared_with_outer_waters": {"about": "Each is from its own search, and as DFT left it. Their free energies are by ωB97M-V and the learned potential's vibrations, and are unsure by about 10 kJ/mol. ", "forms": [{"form": "[CeO(H₂O)₆]²⁺", "spin": "singlet", "shape": "pentagonal bipyramidal", "donors": {"H₂O": 6, "O": 1}, "free_energy_kJ_per_mol": 0}, {"form": "[CeO(H₂O)₇]²⁺", "spin": "singlet", "shape": "dodecahedral", "donors": {"H₂O": 7, "O": 1}, "free_energy_kJ_per_mol": 13}]}, "its_clusters_with_outer_waters": [{"hydrogen_bonds_given_to_the_outer_waters": 11, "hydrogen_bonds_taken_from_them": 1, "ωB97M-V_charge_on_them_e": 0.63, "B3LYP-D4_bonds_to_the_centre_Å": {"O": [1.838], "H₂O": [2.539, 2.541, 2.554, 2.576, 2.581, 2.593]}, "ωB97M-V_chemical_potential_less_that_with_no_outer_waters_kJ_per_mol": -1.7}, {"hydrogen_bonds_given_to_the_outer_waters": 11, "hydrogen_bonds_taken_from_them": 3, "ωB97M-V_charge_on_them_e": 0.61, "B3LYP-D4_bonds_to_the_centre_Å": {"O": [1.838], "H₂O": [2.518, 2.523, 2.559, 2.565, 2.571, 2.577]}, "ωB97M-V_chemical_potential_less_that_with_no_outer_waters_kJ_per_mol": -2.1}], "the_first_cluster's_B3LYP-D4_atoms_Å": "Ce 0.000 0.000 0.000; O 0.827 -0.315 2.419; O -2.065 -0.690 1.311; O 1.505 2.049 -0.247; O -1.368 2.110 0.634; O -0.714 -0.067 -1.692; O 2.387 -0.733 -0.654; O 0.127 -2.528 0.200; H 0.350 -1.052 2.832; H 1.803 -0.542 2.484; H -2.038 -1.610 1.666; H -2.229 -0.093 2.074; H 1.261 2.755 0.391; H 2.438 1.831 -0.024; H -1.873 1.937 1.461; H -0.751 2.825 0.897; H 3.021 -0.119 -0.229; H 2.599 -1.607 -0.255; H -0.513 -2.901 0.854; H 1.016 -2.822 0.499; O 3.418 -0.860 2.530; H 3.772 -0.153 1.940; H 3.745 -0.667 3.438; O -1.748 -3.297 2.033; H -2.417 -3.981 1.774; H -1.440 -3.538 2.919; O 3.964 1.198 0.770; H 3.847 1.932 1.433; H 4.826 1.364 0.318; O 3.443 3.214 2.504; H 2.562 3.505 2.193; H 3.277 2.888 3.418; O 0.318 1.989 3.823; H 0.522 1.160 3.327; H 1.101 2.114 4.405; O 4.117 -0.216 5.139; H 5.066 -0.145 5.331; H 3.777 -0.852 5.789; O 2.753 -2.963 0.928; H 3.115 -2.367 1.625; H 3.397 -3.674 0.798; O 2.814 2.226 5.037; H 3.280 1.365 5.161; H 3.026 2.757 5.819; O 6.352 1.571 -0.549; H 6.232 2.035 -1.393; H 6.986 2.120 -0.060; O -3.590 -5.112 1.191; H -4.299 -5.293 1.829; H -3.208 -5.983 0.998; O 0.664 3.715 1.785; H 0.404 4.629 1.977; H 0.482 3.177 2.605; O -2.325 1.375 3.139; H -1.530 1.658 3.639; H -3.093 1.680 3.643"}, {"species": "[Ce(OH)₂(H₂O)₅]⁺", "spin": "doublet", "spins_tried": ["doublet"], "ωB97M-V_⟨S²⟩": 0.751, "coordination_number": 7, "shape": "distorted capped trigonal prismatic", "opposite_each_other": ["H₂O and OH", "H₂O and OH"], "bonds_to_the_centre": [{"donor": "OH", "B3LYP-D4_lengths_Å": [2.259, 2.269], "ωB97M-V_bond_orders": [0.8, 0.78]}, {"donor": "H₂O", "B3LYP-D4_lengths_Å": [2.616, 2.653, 2.655, 2.662, 2.708], "ωB97M-V_bond_orders": [0.28, 0.26, 0.25, 0.25, 0.22]}], "ωB97M-V_charges_e": {"Ce": 1.39, "H₂O, on average": 0.14, "OH, on average": -0.54}, "ωB97M-V_spin_on_the_centre": 1.01, "most_positive_proton": {"on": "O", "ωB97M-V_charge_e": 0.427, "B3LYP-D4_bond_length_Å": 0.97}, "ωB97M-V_levels_eV": {"highest filled": -8.102, "lowest empty": 0.303}, "ωB97M-V_dipole_D": 21.41, "ωB97M-V_SMD_solvation_energy_kJ_per_mol": -512.0, "B3LYP-D4_zero_point_energy_kJ_per_mol": 362.2, "symmetry_number": 0.5, "searched": {"relaxations by the learned potential": 521, "constitutions ranked by DFT": 18, "forms that DFT began to relax": 16}, "other_forms": [{"form": "[Ce(OH)₂(H₂O)₄]⁺", "spin": "doublet", "shape": "octahedral", "donors": {"H₂O": 4, "OH": 2}, "free_energy_above_it_with_no_outer_waters_kJ_per_mol": {"ωB97M-V": -2.8, "PBE0-D3(BJ)": -7.2, "r²SCAN-D4": -0.7, "LC-ωPBE-D3(BJ)": -8.4}}, {"form": "[Ce(OH)₂(H₂O)₃]⁺", "spin": "doublet", "shape": "square pyramidal", "donors": {"H₂O": 3, "OH": 2}, "free_energy_above_it_with_no_outer_waters_kJ_per_mol": {"ωB97M-V": 2.0, "PBE0-D3(BJ)": -6.5, "r²SCAN-D4": 2.7, "LC-ωPBE-D3(BJ)": -7.5}}], "B3LYP-D4_harmonic_wavenumbers_cm⁻¹": "84i 41 54 58 62 69 71 73 89 90 97 104 113 118 127 145 159 167 176 182 192 193 214 216 226 241 250 265 270 274 320 337 358 369 386 411 437 1562 1566 1568 1574 1575 3760 3762 3764 3764 3766 3823 3824 3840 3840 3842 3845 3845", "B3LYP-D4_atoms_Å": "Ce 0.000 0.000 0.000; O 1.009 -2.455 0.074; O -0.788 -0.841 2.348; O -0.105 -0.833 -2.517; O 2.077 0.120 1.734; O -2.234 -0.040 -0.394; O 0.005 2.221 0.415; O 2.255 0.524 -1.314; H 0.762 2.784 0.629; H -2.768 -0.748 -0.781; H 2.532 -0.722 1.891; H -1.574 -1.410 2.358; H 2.550 -0.111 -1.985; H 0.654 -1.310 -2.888; H 1.404 -2.768 -0.755; H -0.131 -1.302 2.894; H 2.998 0.598 -0.694; H 1.864 0.456 2.618; H -0.879 -1.374 -2.738; H 1.673 -2.645 0.756", "forms_compared_with_outer_waters": {"about": "Each is from its own search, and as DFT left it. Their free energies are by ωB97M-V and the learned potential's vibrations, and are unsure by about 10 kJ/mol. ", "forms": [{"form": "[Ce(OH)₂(H₂O)₅]⁺", "spin": "doublet", "shape": "capped octahedral", "donors": {"H₂O": 5, "OH": 2}, "free_energy_kJ_per_mol": 0}, {"form": "[Ce(OH)₂(H₂O)₅]⁺", "spin": "doublet", "shape": "capped trigonal prismatic", "donors": {"H₂O": 5, "OH": 2}, "free_energy_kJ_per_mol": 2}, {"form": "[Ce(OH)₂(H₂O)₄]⁺", "spin": "doublet", "shape": "octahedral", "donors": {"H₂O": 4, "OH": 2}, "free_energy_kJ_per_mol": 9}]}, "its_clusters_with_outer_waters": [{"hydrogen_bonds_given_to_the_outer_waters": 10, "hydrogen_bonds_taken_from_them": 7, "ωB97M-V_charge_on_them_e": 0.05, "B3LYP-D4_bonds_to_the_centre_Å": {"OH": [2.348, 2.351], "H₂O": [2.543, 2.581, 2.641, 2.678, 2.69]}, "ωB97M-V_chemical_potential_less_that_with_no_outer_waters_kJ_per_mol": -28.5}, {"hydrogen_bonds_given_to_the_outer_waters": 10, "hydrogen_bonds_taken_from_them": 7, "ωB97M-V_charge_on_them_e": 0.03, "B3LYP-D4_bonds_to_the_centre_Å": {"OH": [2.332, 2.353], "H₂O": [2.594, 2.624, 2.624, 2.631, 2.712]}, "ωB97M-V_chemical_potential_less_that_with_no_outer_waters_kJ_per_mol": -21.1}], "the_first_cluster's_B3LYP-D4_atoms_Å": "Ce 0.000 0.000 0.000; O 0.025 2.690 0.003; O 2.498 -3.194 0.510; O 1.256 0.664 2.226; O 2.426 0.721 -0.874; O -2.296 0.488 0.012; O 0.705 -1.959 -1.093; O -0.813 -1.693 1.714; O -0.473 0.683 -2.443; O -2.578 1.671 2.424; H 0.013 2.979 0.943; H 0.830 3.071 -0.421; H 3.310 -2.648 0.400; H 1.802 -2.751 -0.051; H 1.113 -0.017 2.928; H 0.819 1.491 2.546; H 3.060 0.712 -0.120; H 2.723 0.025 -1.507; H -2.532 1.181 -0.623; H 0.043 -2.576 -1.436; H -0.358 -1.632 2.586; H -1.746 -1.952 1.905; H -0.966 1.533 -2.463; H 0.260 0.754 -3.102; H -2.491 1.221 1.535; H -2.723 0.947 3.075; O 2.295 -3.498 3.181; H 3.216 -3.498 3.483; H 2.345 -3.381 2.192; O 2.647 -1.316 -2.675; H 1.882 -1.686 -2.115; H 3.309 -2.018 -2.759; O 1.603 0.654 -4.243; H 2.176 1.429 -4.144; H 2.083 -0.077 -3.785; O -0.231 2.876 2.717; H -1.148 2.471 2.704; H -0.235 3.578 3.384; O -1.898 3.005 -1.909; H -1.261 3.078 -1.159; H -1.794 3.821 -2.420; O 3.845 0.686 1.479; H 4.342 1.465 1.769; H 2.946 0.747 1.894; O -4.356 -1.120 0.105; H -3.576 -0.474 0.040; H -5.137 -0.567 0.254; O 4.826 -1.666 0.399; H 5.073 -1.439 -0.510; H 4.541 -0.815 0.802; O -2.971 -0.411 4.247; H -3.212 -1.141 3.629; H -3.761 -0.268 4.790; O 2.188 3.336 -1.551; H 2.944 3.832 -1.204; H 2.414 2.384 -1.412; O -3.414 -2.296 2.301; H -3.701 -3.216 2.391; H -3.877 -1.924 1.498; O 0.787 -1.416 3.909; H 1.394 -2.192 3.756; H 0.540 -1.421 4.844"}], "run_times": ["a search by a learned potential (OrbMol-v2, with a cheap continuum), with single points by B3LYP-D4 in C-PCM water in PySCF, 3 runs (3 to 26 atoms): 18 to 638 s each on 8 vCPUs (AMD EPYC).", "relaxation of the likeliest forms by B3LYP-D4 in C-PCM water, in PySCF, 6 runs (20 to 26 atoms): 219 to 2,119 s each on 16 vCPUs (AMD EPYC, Intel Xeon).", "a search by a learned potential (OrbMol-v2, with a cheap continuum), with single points and forces by B3LYP-D4 in C-PCM water in PySCF, 2 runs (26 atoms): 675 to 705 s each on 8 vCPUs (AMD EPYC).", "relaxation of the likeliest forms by B3LYP-D4 in C-PCM water, in PySCF (3 atoms): 17 s on 4 vCPUs (AMD EPYC).", "vibrations by B3LYP-D4 in C-PCM water, in PySCF, 2 runs (2 to 3 atoms): 5 to 7 s each on 4 vCPUs (AMD EPYC).", "def2-TZVPD single points in PySCF, in four functionals in SMD water, and in ωB97M-V also in C-PCM and a vacuum, 17 runs (2 to 26 atoms): 5 to 1,365 s each on 4 vCPUs (AMD EPYC, Intel Xeon).", "vibrations by B3LYP-D4 in C-PCM water, in PySCF, 6 runs (14 to 23 atoms): 225 to 901 s each on 16 vCPUs (AMD EPYC).", "a search for forms with more bound waters by a learned potential (OrbMol-v2, with a cheap continuum), with single points by B3LYP-D4 in C-PCM water in PySCF, 2 runs (26 atoms): 119 to 276 s each on 8 vCPUs (AMD EPYC, Intel Xeon).", "a search of outer waters by a learned potential (OrbMol-v2, with a cheap continuum), 12 runs (53 to 62 atoms): 785 to 2,081 s each on 32 vCPUs (AMD EPYC, Intel Xeon).", "relaxation with outer waters by B3LYP-D4 in C-PCM water, in PySCF, 20 runs (53 to 62 atoms): 872 to 3,915 s each on 32 vCPUs (AMD EPYC, Intel Xeon).", "a search of outer waters by a learned potential (OrbMol-v2, with a cheap continuum), with a closed-shell stand-in for the centre, 12 runs (53 to 62 atoms): 1,027 to 2,366 s each on 32 vCPUs (AMD EPYC, Intel Xeon).", "def2-TZVPD single points in PySCF, in three functionals in SMD water, 10 runs (56 to 62 atoms): 705 to 2,036 s each on 32 vCPUs (AMD EPYC, Intel Xeon).", "relaxation with outer waters by B3LYP-D4 in C-PCM water, in PySCF, 4 runs (56 atoms): 1,363 to 2,234 s each on 16 vCPUs (AMD EPYC).", "vibrations with outer waters by B3LYP-D4 in C-PCM water, in PySCF, 18 runs (56 to 62 atoms): 1,927 to 4,862 s each on 32 vCPUs (AMD EPYC, Intel Xeon).", "a search by a learned potential (OrbMol-v2, with a cheap continuum and a closed-shell stand-in for the centre), with single points by B3LYP-D4 in C-PCM water in PySCF (26 atoms): 700 s on 8 vCPUs (Intel Xeon).", "a search by a learned potential (OrbMol-v2, with a cheap continuum and a closed-shell stand-in for the centre), with single points and forces by B3LYP-D4 in C-PCM water in PySCF (26 atoms): 832 s on 8 vCPUs (AMD EPYC).", "def2-TZVPD single points in PySCF, in three functionals in SMD water, 2 runs (53 atoms): 1,720 to 1,905 s each on 16 vCPUs (AMD EPYC).", "relaxation by B3LYP-D4 in C-PCM water, in PySCF (2 atoms): 17 s on 4 vCPUs (AMD EPYC)."]}